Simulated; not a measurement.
{"compound": "Fe(C7H16N3)2(tmeda)", "formula": "C20H48FeN8", "g_per_mol": 456.5, "ligands_with_charges_guessed_from_their_bond_lengths": {"C7H16N3": "CC(C)[N-]N=NC(C)(C)C, bound by 2 N", "tmeda": "CN(C)CCN(C)C, bound by 2 N"}, "crystal": "The start is a measured structure (at 100 K, Soussi et al., 2017, doi:10.1039/C7DT02755A; COD 7044127). As it's used here, it's in C2/c and is made of molecules, with 2 C20H48FeN8 in a primitive cell.", "method": "Plane-wave PAW DFT in VASP 6.6.1, at 520 eV, without spin–orbit coupling. rev-vdW-DF2 relaxed the crystal, with its cell and in its starting symmetry unless a mode at Γ proved clearly unstable, and the free molecule. r²SCAN-D4, r²SCAN+rVV10 and, in all but the dearest crystals, PBE0-D4 are single points on those structures. The compound is taken to stay this crystal and to evaporate whole: melting, other crystal forms, the loss of a ligand and decomposition weren't calculated, so a value doesn't show that it can be sublimed. Each molecule is in a cube that keeps it over 9 Å from its images, with a dipole correction. The crystal's k-mesh is 2×2×1 for its energies, in a primitive cell of 9.4×9.4×16.3 Å, and repeats over at least 10.5 Å for its relaxation. PBE0's exact exchange is cut off at 7 Å in both phases. No larger or smaller molecule was tried in the vapour. Its vibrations weren't calculated, so it has no vapour pressure, and the crystal's stability is untested.", "known_errors": ["In a check against measurements, rev-vdW-DF2 met our marks for enthalpies and temperatures, but missed our mark for changes between like compounds. They're mostly halides, carbonyls, cyclopentadienyls and β-diketonates, with no amide or alkoxide. Some vibrations, single points and gases' shapes were redone after its first scores.", "On 69 measured crystals the enthalpy's mean error was 13% in rev-vdW-DF2, 13% in r²SCAN-D4, 19% in r²SCAN+rVV10 and 11% in PBE0-D4, with biases of +8%, +3%, +17% and +3%. Part of that is the measurements', as two of one compound differ by 13% on average, in the 39 that have several. In rev-vdW-DF2 the change between 92 like pairs was off by 14 kJ/mol (81% of its mean size), with the right sign in 40 of the 53 changes of 10 kJ/mol or more.", "On 29, the kelvins at which a measured pressure is reached were off by 8%, 12%, 8% and 12%, in that order of methods, and the pressures by a mean 1.0, 1.6, 1.0 and 1.7 powers of ten. For the 16 metal-organics, hypothetical packings included, log10 of the calculated pressure over the measured one averaged +1.2, +1.9, +0.1 and +2.4, and 9 M(acac)3's entropies of sublimation were 12 to 20% too high, which r²SCAN+rVV10's high enthalpies offset.", "Hypothetical packings were off by 24% in 25 enthalpies and 15% in 6 temperatures, in rev-vdW-DF2. The worst temperature, ZrBr4's, was off by -44%.", "A second DFT program, our DFT code, repeated 44 early crystals' static energies on the same structures. It differed by a mean 1.5% in r²SCAN+rVV10, but was always lower in rev-vdW-DF2: by 4 to 7% for compounds with carbon, and by up to 18% for halides.", "In small crystals, 680 eV (six tested) or finer grids (five) moved the static energies by 0.6% at most. Another 3 Å on the least vacuum and the mesh's least repeat (eleven) moved them by up to 0.3%, or 2% in SbI3. A larger cell for the vibrations moved six crystals' entropies by up to 1.6%, and their lowest optical modes by up to 7%, but in 39 whose first cell had forces of over 0.04 eV/Å it moved the entropy by up to 6%, and in 17 of those a low mode by 10 to 58%. ", "For a random 30 early molecules of over 35 atoms, a longer search of the gas's shapes, from another seed, gained at most 0.6 kJ/mol (0.3% of the static energy). "], "spin": {"net_unpaired_electrons": "4", "about": "The lowest that was found in r²SCAN, for the molecule in its starting shape. It's held in both phases, with the crystal's molecules parallel.", "others_in_kJ_per_mol_above_it": {"2": 88, "0": 97}}, "sublimation": [{"change": "Fe(C7H16N3)2(tmeda), crystal → Fe(C7H16N3)2(tmeda), gas", "static_energy_kJ_per_mol": {"rev-vdW-DF2": 148.5, "r²SCAN-D4": 129.3, "r²SCAN+rVV10": 154.2, "PBE0-D4": 117.2, "range": "37.0 kJ/mol, 27% of their mean size"}, "enthalpy_at_298_K_kJ_per_mol_guessed_as_2RT_less": {"rev-vdW-DF2": 143.5, "r²SCAN-D4": 124.3, "r²SCAN+rVV10": 149.2, "PBE0-D4": 112.2, "range": "37.0 kJ/mol, 28% of their mean size"}}], "parts_of_the_first_static_energy_kJ_per_mol": {"parting_the_rigid_molecules_in_rev-vdW-DF2": 152.7, "their_relaxing_in_the_gas_in_rev-vdW-DF2": -4.2, "the_D4_term_of_r²SCAN-D4": 88.9, "the_D4_term_of_PBE0-D4": 135.9}, "in_rev-vdW-DF2": {"mean_bonds_Å": {"measured": {"Fe–N": 2.198}, "relaxed_crystal": {"Fe–N": 2.18}, "gas": {"Fe–N": 2.189}}, "crystal": {"density_g_per_cm3": 1.198, "short_contacts_between_molecules_Å": {"C···H": 2.75, "H···H": 2.21, "C···C": 3.7}, "space_group": "C2/c", "hall_symbol": "-C 2yc", "cell_Å_and_degrees": [9.64, 16.161, 16.27, 90.0, 93.037, 90.0], "fractional_sites": "Fe 0.5000 0.2201 0.7500; N 0.2770 0.1330 0.7593; N 0.3234 0.1878 0.8144; N 0.3541 0.1377 0.6957; N 0.6021 0.3314 0.8214; C 0.2102 0.1048 0.9226; C 0.6110 0.7425 0.8745; C 0.1666 0.0621 0.6157; C 0.3989 0.9951 0.6515; C 0.3809 0.1124 0.5512; C 0.2436 0.1906 0.8888; C 0.3232 0.0766 0.6297; C 0.5363 0.3415 0.9004; C 0.2531 0.8218 0.8369; C 0.5742 0.4040 0.7680; H 0.1642 0.1103 0.9830; H 0.1356 0.0723 0.8805; H 0.3047 0.0666 0.9301; H 0.5540 0.7478 0.9314; H 0.6356 0.8056 0.8542; H 0.5418 0.7133 0.8266; H 0.1460 0.0163 0.5663; H 0.6140 0.6203 0.5974; H 0.1210 0.0404 0.6723; H 0.3820 0.9492 0.6017; H 0.5114 0.0062 0.6612; H 0.3614 0.9692 0.7090; H 0.3746 0.0663 0.5012; H 0.3210 0.1673 0.5303; H 0.4902 0.1307 0.5627; H 0.3120 0.2228 0.9353; H 0.5585 0.2866 0.9388; H 0.5760 0.3973 0.9336; H 0.4230 0.3468 0.8903; H 0.3012 0.8090 0.7785; H 0.2999 0.8784 0.8653; H 0.2737 0.7689 0.8782; H 0.0963 0.9624 0.8022; H 0.1476 0.9016 0.7185"}, "gas": {"Fe(C7H16N3)2(tmeda)": {"search": "The learned potential OrbMol-v2 relaxed 32 shaken starts, with any groups turned, and no other isomer tried. DFT relaxed the shape that it has in the crystal's start, and the potential's lowest. They ended within 0.3 kJ/mol.", "ligand_atoms_at_bonding_distance": "Fe has 6 N", "dipole_D_in_r²SCAN": 5.49, "structure_Å": "Fe 0.316 0.262 0.006; N -1.298 0.120 -1.991; N -0.168 -1.335 1.962; N -1.067 1.203 -1.274; N 0.956 -1.296 1.272; N -0.464 -0.814 -1.621; N -0.922 -0.336 1.594; N 1.212 2.033 1.284; N 2.250 0.839 -1.217; C -3.389 1.924 -1.912; C -1.354 3.144 -2.781; C 1.221 -3.722 1.870; C 2.775 -1.965 2.809; C -1.052 -1.980 -3.748; C -1.753 -2.901 -1.512; C 0.668 -2.879 -2.154; C -2.226 -0.739 3.684; C -3.209 -1.215 1.416; C -2.756 1.147 2.114; C -1.942 2.334 -1.618; C 1.897 -2.371 1.617; C -0.663 -2.127 -2.271; C -2.265 -0.301 2.214; C 0.392 3.229 1.039; C 1.217 1.733 2.724; C 3.269 -0.192 -0.968; C 1.990 0.927 -2.661; C 2.592 2.230 0.809; C 2.688 2.150 -0.707; H -3.446 1.328 -2.834; H -3.798 1.315 -1.091; H -4.019 2.820 -2.031; H -1.308 2.517 -3.686; H -1.972 4.030 -3.002; H -0.334 3.489 -2.549; H 1.982 -4.509 1.991; H 0.604 -3.686 2.779; H 0.566 -3.996 1.029; H 3.527 -2.740 3.032; H 3.308 -1.022 2.607; H 2.147 -1.821 3.702; H -1.118 -2.974 -4.219; H -0.298 -1.387 -4.292; H -2.021 -1.473 -3.853; H -2.710 -2.361 -1.572; H -1.889 -3.908 -1.940; H -1.480 -3.001 -0.451; H 1.001 -2.898 -1.106; H 0.558 -3.916 -2.509; H 1.449 -2.395 -2.763; H -3.225 -0.630 4.135; H -1.517 -0.118 4.256; H -1.909 -1.787 3.776; H -4.233 -1.171 1.821; H -3.232 -0.908 0.359; H -2.856 -2.257 1.464; H -3.803 1.224 2.445; H -2.149 1.813 2.749; H -2.689 1.498 1.073; H -1.947 2.981 -0.721; H 2.553 -2.478 0.733; H -0.634 3.035 1.378; H 0.795 4.107 1.586; H 0.357 3.460 -0.033; H 1.765 0.799 2.900; H 1.686 2.556 3.303; H 0.184 1.591 3.066; H 4.219 0.052 -1.489; H 3.464 -0.290 0.108; H 2.897 -1.157 -1.334; H 1.177 1.642 -2.843; H 2.899 1.247 -3.213; H 1.668 -0.054 -3.030; H 2.994 3.207 1.156; H 3.215 1.447 1.269; H 3.730 2.371 -1.025; H 2.044 2.916 -1.167"}}}, "run_times": ["r²SCAN single point on a molecule, to choose its spin, in VASP, 3 runs (77 atoms): 76 to 337 s each on 32 vCPUs (AMD EPYC, Intel Xeon).", "rev-vdW-DF2 relaxation of a crystal and its cell in VASP (154 atoms): 3,348 s on 16 vCPUs (AMD EPYC).", "single points on a crystal, up to r²SCAN+rVV10, in VASP (154 atoms): 1,837 s on 16 vCPUs (AMD EPYC).", "single points on a crystal, up to PBE0, in VASP (154 atoms): 8,362 s on 32 vCPUs (Intel Xeon).", "rev-vdW-DF2 single point on a molecule in its crystal's shape, in VASP (77 atoms): 2,162 s on 32 vCPUs (AMD EPYC).", "a search of a molecule's shapes, with the learned potential OrbMol-v2 (77 atoms): 456 s on 8 vCPUs (AMD EPYC).", "rev-vdW-DF2 relaxation of a molecule in VASP, 2 runs (77 atoms): 1,330 to 3,008 s each on 32 vCPUs (AMD EPYC).", "single points on a molecule, up to r²SCAN+rVV10, in VASP (77 atoms): 1,994 s on 32 vCPUs (Intel Xeon).", "single points on a molecule, up to PBE0, in VASP (77 atoms): 4,158 s on 32 vCPUs (AMD EPYC)."]}